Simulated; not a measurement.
{"material": "amorphous SiO₂/largely crystalline HfO₂ with an oxide layer of 50% Nb and 50% Tm, at 10.9×10¹⁴ cations/cm²", "family": "thinner and thicker dipole layers between amorphous silica and largely crystalline hafnia", "design": {"dopant": "Nb", "codopant": "Tm", "share": 50, "cations": 12}, "added_cations_1e14_per_cm2": {"Nb": 5.44, "Tm": 5.44}, "method": "Learned potentials made this structure. NEP89 quenched the two films, and PET-MAD relaxed them, and then, with every mass set to 25 u, melted the middle of the stack at 5000 K, held it at 3200 K for 4.5 ps, cooled it to 1400 K in 9 ps and then to 100 K, and relaxed it. r²SCAN in our DFT code at 500 eV (PAW, Γ point, dipole correction) then relaxed it for up to 12 steps, towards 0.12 eV/Å. Atoms tagged 0 stayed where the potentials put them, and those tagged 2 moved as one body. The undoped stacks' and crystalline oxides' values were calculated beforehand in our DFT code, with the same PAW files. A threshold shift is the vacuum step of a blank, which is the same stack with a layer of HfO₂, less this stack's. The learned potential is poor for open 4f shells, so it melted Lu in place of Tm, and only the DFT relaxation tells the two apart. There Tm is trivalent, with its 4f electrons held in the core, so their levels are left out of the gap. The blank's layer has as many cations as this one. What HSE06 adds to the blank is taken from a blank with eight. No cell was tested for whether bonds still join the silica to the hafnia.", "check_against_measurements": "At this dose the method failed its check. With La, Al and Y, mean shifts from the blank were 0.37 V off, where predicting no shift gives 0.29, though the three came out in the measured order. From the stack with no layer, which wasn't the check's zero, they were 0.20 V off. The measured values were interpolated or scaled from other doses, and the other elements and quantities are unchecked at this one. No measured shift was compared for Nb. No measured shift was compared for Tm.", "limits": "There is no silicon channel, gate metal or fixed charge, and the layer was put at the interface by hand. The potentials have no explicit long-range electrostatics. PET-MAD's energies favour large dipoles more than r²SCAN's do, so it probably exaggerates differences between layers. The slab's free faces can set its gap. The melt's height is fixed by an assumed volume for each oxide, which the added thickness mostly repeats.", "note": "This is one small glass. Its step scatters from glass to glass by 0.6 to 1.2 V, depending on the layer, so only the mean of many is a prediction. A state's shares are as our DFT code divides it among the atoms, and another division would give other shares.", "caution": "Some of these results are doubtful; see the notes after them.", "zero_of_the_shifts": "The blank only adds HfO₂ to HfO₂, which should shift nothing, yet its vacuum step lies 0.41 ± 0.05 V from that of the stack with no layer, for an unknown cause. So the zero of these shifts is unsure by about that much, and those from the blank were mostly more negative than the measured ones. This layer's mean shift is negative from the blank and positive from the stack with no layer, so the calculation doesn't show which way it moves a threshold.", "threshold_shift_of_all_cells_V": {"mean": -0.107, "standard_error": 0.078, "cells": 128, "mean_from_the_stack_with_no_layer": 0.303}, "r2SCAN": {"vacuum_step_hafnia_less_silica_eV": -1.083, "slab_gap_eV": 2.893, "highest_filled_state_shares": {"Si": 0.0, "O": 0.96, "Hf": 0.04, "Tm": 0.0, "Nb": 0.0}, "lowest_empty_state_shares": {"Si": 0.0, "O": 0.33, "Hf": 0.02, "Tm": 0.02, "Nb": 0.64}, "threshold_shift_V": -0.433, "largest_force_left_eV_per_angstrom": 0.099, "dopants": {"Nb": {"effective_coordination_number": 4.75, "oxygen_bond_angstrom": 1.915, "share_of_its_oxygens_on_Si": 0.29, "share_of_its_oxygens_on_Hf": 0.33}, "Tm": {"effective_coordination_number": 4.97, "oxygen_bond_angstrom": 2.212, "share_of_its_oxygens_on_Si": 0.56, "share_of_its_oxygens_on_Hf": 0.33}}, "Si_O_Si_bridges": 39, "oxygens_on_one_Si": 18, "O_O_bonds": 0}, "structure_from_the_learned_potentials": {"cell_angstrom": [10.5, 10.5, 31.0], "elements": "Si Si O O O Si O Si Si O O Si O O Si O O O O O O Si O O Si Si Si Si O O O Si O O O O Si O Si O O O O O Si O O O Si O O Si O Si O O Si O O O Si O Si O O O O O Si O Si O Hf O Hf O O O O O O O O O Hf Hf Hf Hf O O O O O O O Hf Hf Hf O O O O O Hf Hf O O O O Hf O Hf O O O Hf O Hf Hf O Hf O O Hf O O O O Hf Hf Hf O Hf O O O O O Hf O Hf O O O O Tm O Nb O Nb Nb Nb O Tm O O O O O O O Tm Nb Tm O O O Tm Tm O O O O O O O O O Nb O", "tags": "110100111011100001001011010000100110001000000011011111000101111100111011111111111121212121222112112221222221222212122122121212212121112121111222111111111111111111111111111111111111", "positions_angstrom": [[3.492, 1.265, 10.795], [5.875, 7.648, 9.562], [6.332, 1.3, 5.193], [3.803, 2.724, 10.218], [5.314, 8.679, 8.4], [4.929, 1.329, 6.046], [1.353, 9.02, 12.277], [7.219, 3.801, 10.337], [8.284, 8.954, 10.571], [9.841, 3.925, 6.92], [5.701, 4.406, 10.208], [8.269, 1.454, 11.542], [9.791, 3.47, 15.245], [1.359, 10.039, 5.439], [8.41, 9.022, 7.387], [3.289, 8.158, 5.62], [5.456, 6.79, 6.416], [5.838, 1.233, 15.189], [3.045, 9.826, 7.632], [9.927, 9.384, 6.958], [4.443, 7.301, 10.211], [8.284, 3.799, 7.382], [9.694, 8.253, 10.934], [0.33, 4.711, 18.916], [10.483, 0.13, 6.085], [1.07, 4.914, 12.254], [7.74, 1.018, 5.967], [6.879, 6.454, 7.111], [4.402, 2.863, 6.127], [0.426, 1.409, 6.955], [9.796, 1.77, 11.055], [3.821, 6.833, 6.399], [3.861, 0.31, 5.356], [2.321, 9.041, 17.648], [7.182, 2.158, 10.546], [8.003, 7.577, 6.782], [0.567, 2.962, 7.346], [3.082, 6.84, 7.877], [0.68, 2.393, 10.47], [7.867, 2.301, 6.954], [8.279, 9.181, 8.979], [9.19, 0.723, 5.213], [6.716, 6.516, 8.73], [3.444, 5.372, 5.772], [4.472, 10.071, 8.406], [1.948, 3.514, 6.772], [2.257, 4.595, 13.335], [4.135, 0.083, 9.887], [2.856, 9.693, 6.002], [0.781, 6.436, 11.934], [9.362, 8.427, 18.777], [3.035, 6.811, 9.523], [6.863, 8.147, 10.764], [7.763, 7.452, 14.796], [8.104, 3.951, 8.973], [0.556, 2.949, 8.964], [3.469, 4.04, 6.722], [7.428, 3.334, 15.997], [7.447, 10.14, 6.749], [7.297, 5.871, 14.681], [4.155, 4.221, 9.794], [1.748, 7.696, 9.965], [8.956, 3.563, 16.608], [4.061, 0.91, 12.268], [3.98, 4.497, 8.227], [5.157, 0.792, 7.58], [0.223, 7.322, 16.982], [8.006, 10.316, 11.455], [0.775, 7.924, 11.278], [7.414, 4.981, 6.686], [3.47, 4.851, 16.7], [3.037, 5.33, 10.273], [7.451, 7.166, 21.29], [5.212, 1.275, 17.955], [7.139, 0.661, 21.802], [1.437, 5.232, 21.371], [9.109, 0.525, 21.099], [2.553, 1.135, 18.168], [5.306, 9.001, 17.304], [8.46, 3.466, 19.862], [2.007, 4.615, 16.022], [7.094, 8.922, 20.242], [2.318, 9.543, 25.799], [5.262, 0.008, 21.81], [2.316, 2.859, 24.273], [10.157, 4.043, 20.813], [5.815, 8.108, 24.279], [7.348, 8.844, 18.267], [4.066, 6.705, 23.793], [6.931, 1.539, 20.041], [9.317, 9.54, 25.804], [7.565, 9.227, 23.986], [2.315, 1.483, 25.746], [9.273, 7.991, 22.153], [0.972, 7.209, 19.624], [4.068, 0.194, 25.37], [9.605, 6.32, 18.612], [6.403, 3.646, 20.221], [2.316, 6.734, 25.748], [0.566, 9.227, 23.983], [0.569, 6.706, 23.792], [5.802, 7.949, 22.214], [0.566, 3.977, 23.98], [5.816, 2.86, 24.273], [7.567, 0.193, 25.372], [2.314, 4.292, 25.8], [7.564, 6.707, 23.792], [5.975, 2.493, 22.129], [4.065, 1.456, 23.789], [7.566, 5.443, 25.372], [0.568, 1.455, 23.787], [9.316, 2.859, 24.273], [7.521, 6.675, 18.834], [5.817, 4.288, 25.802], [4.075, 9.632, 19.689], [4.066, 5.443, 25.374], [7.567, 1.455, 23.789], [3.145, 5.236, 20.274], [0.567, 5.443, 25.371], [9.316, 6.73, 25.746], [0.746, 1.073, 21.685], [4.066, 3.977, 23.985], [2.228, 8.07, 22.17], [9.316, 8.109, 24.277], [2.674, 0.199, 21.672], [4.069, 9.23, 23.982], [9.316, 1.479, 25.742], [9.378, 5.969, 20.717], [2.317, 8.11, 24.276], [4.057, 8.745, 21.516], [0.567, 0.194, 25.369], [7.915, 0.189, 17.984], [3.982, 1.724, 21.748], [1.294, 2.196, 16.2], [5.816, 9.537, 25.807], [6.13, 3.901, 18.197], [9.317, 4.29, 25.8], [2.183, 2.598, 22.152], [8.826, 1.426, 19.255], [0.119, 0.022, 17.745], [0.534, 7.095, 21.678], [5.817, 1.477, 25.74], [7.567, 3.977, 23.983], [5.813, 6.728, 25.748], [3.071, 4.67, 18.296], [8.234, 4.044, 13.602], [7.602, 7.7, 16.429], [1.19, 3.484, 14.527], [7.892, 1.882, 13.055], [4.028, 10.263, 18.027], [1.535, 0.403, 16.554], [0.715, 8.954, 18.847], [3.295, 10.427, 15.907], [5.995, 10.398, 13.455], [0.783, 9.854, 20.378], [9.589, 2.552, 17.651], [1.835, 1.245, 10.765], [9.675, 2.786, 22.227], [6.616, 5.363, 21.08], [4.445, 6.122, 16.438], [10.355, 4.406, 13.243], [3.998, 8.212, 15.621], [5.759, 2.402, 16.578], [6.726, 5.68, 16.999], [1.598, 1.902, 13.755], [7.011, 8.646, 14.041], [4.317, 3.518, 16.152], [2.496, 10.366, 13.349], [1.369, 3.08, 18.154], [2.138, 7.376, 14.844], [7.899, 4.464, 11.621], [9.389, 7.436, 14.371], [4.28, 9.231, 13.841], [0.459, 2.216, 19.973], [0.763, 9.801, 15.098], [8.85, 5.097, 17.126], [1.09, 3.784, 11.145], [4.228, 3.534, 20.534], [0.474, 7.911, 15.276], [3.958, 6.936, 20.442]]}, "structure_after_r2SCAN": {"cell_angstrom": [10.5, 10.5, 31.0], "elements": "Si Si O O O Si O Si Si O O Si O O Si O O O O O O Si O O Si Si Si Si O O O Si O O O O Si O Si O O O O O Si O O O Si O O Si O Si O O Si O O O Si O Si O O O O O Si O Si O Hf O Hf O O O O O O O O O Hf Hf Hf Hf O O O O O O O Hf Hf Hf O O O O O Hf Hf O O O O Hf O Hf O O O Hf O Hf Hf O Hf O O Hf O O O O Hf Hf Hf O Hf O O O O O Hf O Hf O O O O Tm O Nb O Nb Nb Nb O Tm O O O O O O O Tm Nb Tm O O O Tm Tm O O O O O O O O O Nb O", "tags": "110100111011100001001011010000100110001000000011011111000101111100111011111111111121212121222112112221222221222212122122121212212121112121111222111111111111111111111111111111111111", "positions_angstrom": [[3.4, 1.211, 10.811], [5.848, 7.628, 9.554], [6.332, 1.3, 5.193], [3.766, 2.683, 10.276], [5.314, 8.679, 8.4], [4.929, 1.329, 6.046], [1.271, 8.91, 12.337], [7.181, 3.733, 10.296], [8.275, 8.885, 10.56], [9.841, 3.925, 6.92], [5.677, 4.35, 10.169], [8.186, 1.389, 11.491], [9.367, 3.125, 15.25], [1.359, 10.039, 5.439], [8.41, 9.022, 7.387], [3.289, 8.158, 5.62], [5.456, 6.79, 6.416], [5.487, 1.024, 15.215], [3.045, 9.826, 7.632], [9.927, 9.384, 6.958], [4.418, 7.274, 10.2], [8.284, 3.799, 7.382], [9.649, 8.127, 10.946], [-0.069, 4.441, 19.146], [10.483, 0.13, 6.085], [0.861, 4.78, 12.431], [7.74, 1.018, 5.967], [6.879, 6.454, 7.111], [4.402, 2.863, 6.127], [0.426, 1.409, 6.955], [9.713, 1.77, 11.044], [3.821, 6.833, 6.399], [3.861, 0.31, 5.356], [1.72, 8.904, 18.05], [7.136, 2.087, 10.452], [8.003, 7.577, 6.782], [0.567, 2.962, 7.346], [3.082, 6.84, 7.877], [0.61, 2.384, 10.475], [7.867, 2.301, 6.954], [8.279, 9.181, 8.979], [9.19, 0.723, 5.213], [6.716, 6.516, 8.73], [3.444, 5.372, 5.772], [4.472, 10.071, 8.406], [1.948, 3.514, 6.772], [1.953, 4.376, 13.578], [4.104, 0.072, 9.887], [2.856, 9.693, 6.002], [0.688, 6.32, 12.078], [8.894, 8.113, 18.737], [3.01, 6.755, 9.531], [6.835, 8.119, 10.753], [7.389, 7.228, 14.748], [8.104, 3.951, 8.973], [0.556, 2.949, 8.964], [3.469, 4.04, 6.722], [6.977, 3.126, 16.027], [7.447, 10.14, 6.749], [6.855, 5.667, 14.594], [4.125, 4.164, 9.792], [1.698, 7.566, 10.043], [8.519, 3.265, 16.616], [3.905, 0.795, 12.299], [3.98, 4.497, 8.227], [5.157, 0.792, 7.58], [-0.122, 6.801, 17.134], [8.024, 10.254, 11.417], [0.715, 7.786, 11.351], [7.414, 4.981, 6.686], [3.012, 4.546, 16.814], [3.027, 5.276, 10.276], [6.909, 6.888, 21.652], [4.774, 0.932, 17.95], [6.555, 0.635, 22.026], [0.853, 5.045, 21.618], [8.491, 0.356, 21.272], [2.167, 0.946, 18.26], [4.766, 8.687, 17.446], [7.933, 3.277, 19.996], [1.518, 4.268, 16.185], [6.576, 8.306, 20.281], [1.743, 9.355, 26.028], [4.745, -0.158, 22.026], [1.741, 2.671, 24.503], [9.605, 3.836, 21.0], [5.241, 7.92, 24.508], [6.823, 8.448, 18.339], [3.491, 6.516, 24.022], [6.353, 1.385, 20.188], [8.743, 9.351, 26.033], [6.991, 9.038, 24.216], [1.741, 1.295, 25.975], [8.713, 7.744, 22.413], [0.51, 6.963, 19.808], [3.493, 0.006, 25.6], [9.131, 5.993, 18.7], [5.835, 3.448, 20.269], [1.742, 6.545, 25.978], [-0.008, 9.038, 24.213], [-0.006, 6.517, 24.022], [5.233, 7.761, 22.438], [-0.009, 3.788, 24.21], [5.242, 2.672, 24.503], [6.993, 0.004, 25.601], [1.739, 4.103, 26.029], [6.99, 6.518, 24.022], [5.41, 2.372, 22.315], [3.49, 1.267, 24.019], [6.992, 5.255, 25.602], [-0.006, 1.266, 24.017], [8.742, 2.671, 24.502], [7.097, 6.302, 18.607], [5.243, 4.1, 26.032], [3.696, 9.421, 19.87], [3.491, 5.255, 25.604], [6.993, 1.267, 24.018], [2.465, 5.061, 20.366], [-0.008, 5.254, 25.6], [8.742, 6.542, 25.976], [0.153, 0.861, 21.908], [3.492, 3.789, 24.215], [1.706, 7.884, 22.41], [8.742, 7.921, 24.507], [2.115, 0.043, 21.712], [3.495, 9.041, 24.211], [8.742, 1.291, 25.971], [8.843, 5.785, 20.852], [1.743, 7.921, 24.506], [3.522, 8.533, 21.701], [-0.007, 0.006, 25.599], [7.388, -0.16, 18.245], [3.398, 1.571, 21.943], [0.765, 1.805, 16.289], [5.241, 9.349, 26.037], [5.662, 3.586, 18.219], [8.742, 4.101, 26.03], [1.609, 2.393, 22.392], [8.282, 1.187, 19.398], [-0.327, -0.042, 18.258], [-0.001, 6.938, 21.879], [5.243, 1.289, 25.97], [6.992, 3.789, 24.213], [5.239, 6.54, 25.978], [2.606, 4.411, 18.396], [7.941, 3.906, 13.602], [6.992, 7.489, 16.33], [0.808, 3.189, 14.647], [7.683, 1.771, 12.987], [3.521, 9.982, 18.196], [0.959, 0.044, 16.799], [0.123, 8.746, 19.209], [2.64, 9.953, 16.002], [5.854, 10.272, 13.453], [0.027, 9.392, 20.895], [9.059, 2.295, 17.751], [1.753, 1.218, 10.731], [9.089, 2.594, 22.439], [6.115, 5.15, 21.156], [3.995, 5.794, 16.478], [10.089, 4.241, 13.33], [3.751, 7.939, 15.622], [5.305, 2.139, 16.658], [6.326, 5.35, 16.881], [1.317, 1.672, 13.822], [6.874, 8.478, 13.896], [3.82, 3.201, 16.227], [2.392, 10.244, 13.458], [0.845, 2.757, 18.28], [1.794, 7.3, 14.986], [7.824, 4.362, 11.609], [9.037, 7.045, 14.487], [4.152, 9.137, 13.964], [-0.078, 1.978, 20.193], [-0.064, 9.404, 15.619], [8.509, 4.803, 17.104], [0.994, 3.741, 11.235], [3.63, 3.375, 20.686], [0.062, 7.518, 15.488], [3.346, 6.712, 20.627]]}, "notes_on_the_results": {"known_limit": "Where our DFT code holds a lanthanide's 4f shell in the core, it uses pslibrary's PAW files with an added f projector. That projector was set by agreement with VASP, so a repeat in VASP isn't wholly independent. "}, "run_times": ["melt and quench of 2 cells with the learned potential PET-MAD, 64 runs (180 atoms): 2,581 to 5,042 s each on 4 vCPUs (AMD EPYC, Intel Xeon).", "r²SCAN relaxation in our DFT code, 128 runs (180 atoms): 157 to 736 s each on 16 vCPUs (AMD EPYC, Intel Xeon).", "HSE06 single point in our DFT code, 4 runs (180 atoms): 952 to 1,019 s each on 16 vCPUs (AMD EPYC)."]}